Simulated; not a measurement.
{"step": "CH3Br* → CH3* + Br*", "face": "TiN(100)", "about": "Part of a network of reactions for the thermal atomic layer deposition of TiN on itself. The slab was cut from the crystal at rev-vdW-DF2's lattice (a = 4.230 Å), and is 6.4 Å thick, with its lowest 50% of atoms held and N and Ti outermost. In rev-vdW-DF2 it had the lowest surface energy of 6 endings with the film's own formula, of 6 low-index faces that aren't polar, each in its smallest cell. In rev-vdW-DF2's tests of this slab with Cl, CO and an adatom, a finer k-mesh than the energies' moved an energy of adsorption by up to 0.03 eV (1.4%), a wider cell (where the site was the same) by 0.010 eV (0.5%), and more held layers by 0.12 eV (6.2%), where the percentages are of those energies' mean size. Its low work function can bring the program's warning of density in the vacuum, but 7.5 Å more vacuum moved the energies of NH₃, NH₂ and Br by under 0.001 eV (0.1% of their binding). Vibrations are taken on a rigid slab, so by the reduced mass the stretch of a bond to one of its N, other than H's, can be a quarter or more too low.", "method": "Plane-wave PAW DFT in our DFT code. rev-vdW-DF2 made the structures and vibrations, from starts that learned potentials proposed, and r²SCAN+rVV10, optB88-vdW and RPBE are single points on those structures. optB88-vdW is close kin to rev-vdW-DF2, so their agreement shows little, and RPBE has no dispersion, so it binds large fragments too weakly. A star marks what is adsorbed. Each fragment is alone in its cell on a clean face, where a film that grows is crowded and rough. Energies are electronic, with no zero-point energy unless they say so. The slab is Ti48N48, with its lowest 48 atoms held, in a cell of 1.07 nm² by 25 Å, with a dipole correction. Its k-mesh is 2×2 shifted for structures and 3×3 for energies, which are extrapolated from a Gaussian smearing of 0.2 eV. Each energy had a search for lower electronic states. rev-vdW-DF2's also tested for a magnet, and the other methods have spin only where it found one. Wavenumbers are with the slab held still, so by the reduced mass the stretch of a bond to one of its atoms is too low, by up to about half where that atom is much the lighter. Reactants and products are each at their lowest found, and apart, from runs that aren't among those timed here. Free molecules and solids were relaxed in rev-vdW-DF2 too, in cells and meshes of their own, and each method has one cutoff for them and the slab. Atoms count as bonded within 1.22 times the sum of their covalent radii plus 0.1 Å, and hollows of different stacking aren't told apart.", "search": "The learned potential PET-MAD began 18 scans and 40 guesses with the bonds half made, and refined the lowest, which it also tried at 24 other places. Another learned potential climbed from 32 copies of the lowest tops. DFT tried 4 of the lowest paths, and a lower one may exist. Moves between sites and conformers are taken to be faster than the step. One calculator jumped between all these structures, which is the likely cause of any warning on its trajectory's energy.", "known_errors": ["Against 15 barriers of small molecules on Ru, Rh, Ir and NiAl, derived from measurements (three are those of functionals that match molecular beams, one of them RPBE), the mean absolute error was 0.41 eV (46% of the mean size) in rev-vdW-DF2, 0.50 (55%) in r²SCAN+rVV10, 0.35 (39%) in optB88-vdW and 0.16 (18%) in RPBE. On average rev-vdW-DF2 put the 7 from the gas 0.56 eV (77%) too low, the 5 splittings on the surface 0.29 eV (31%) too low and the 3 recombinations 0.28 eV (22%) too high. In rev-vdW-DF2, 29 differences between them of over 0.2 eV (0.87 on average) were 58% off, and 86% had the right sign. So rev-vdW-DF2 missed our pass mark (0.2 eV and 25%, with differences under 50% off and 85% right in sign). RPBE met it. Trends between faces are barely tested. No measured case had a halogen, a precursor or a large ligand, or was on Mo or a silicide.", "A random 162 steps were searched again on PET-MAD alone, about three times as hard and from another seed. In rev-vdW-DF2 its top was over 0.1 eV lower (about 14% of a typical barrier) in 24, and that much higher in 11. Only 10 of the lower ones were converged saddles that lead to the products, and those were at most 0.5 eV lower.", "As a test of the program alone, VASP made r²SCAN+rVV10 single points on the same structures for 1099 steps of smaller fragments without spin. Its barriers differed from our DFT code's by a mean 0.004 eV (0.6% of their mean size), and by at most 0.03."], "outcome": "The top is a saddle that was converged on DFT's forces, with a negative curvature along its mode. DFT relaxations from its two sides gave the structures before and after it. Those could stop at 0.05 eV/Å, so either may be a shelf and no true minimum.", "top_above_the_reactants_eV": {"rev-vdW-DF2": 0.36, "r²SCAN+rVV10": 0.14, "optB88-vdW": 0.29, "RPBE": 0.37, "range": "0.23 eV, 79% of their mean size (0.22 eV without RPBE)"}, "top_above_the_free_molecule_eV": {"rev-vdW-DF2": -0.13, "r²SCAN+rVV10": -0.44, "optB88-vdW": -0.28, "RPBE": 0.48, "range": "0.92 eV, 277% of their mean size (0.31 eV without RPBE)", "signs": "differ, but only by RPBE's"}, "reaction_energy_eV": {"rev-vdW-DF2": -1.44, "r²SCAN+rVV10": -1.85, "optB88-vdW": -1.56, "RPBE": -1.54, "range": "0.41 eV, 26% of their mean size (0.41 eV without RPBE)", "signs": "agree"}, "rates": {"about": "By transition-state theory, at kT/h over the highest in free energy of the top and the two sides, with no tunnelling, diffusion or count of equivalent paths. Where two fragments meet, a constant is per site, and is to be multiplied by both coverages. The adsorbate's atoms vibrate harmonically on a rigid slab, with imaginary modes and those under 50 cm⁻¹ raised to that, which understates the entropy of what is loosely bound.", "°C": [200, 300, 400], "forward": {"rev-vdW-DF2_zero_point_change_to_the_top_eV": -0.12, "rev-vdW-DF2_prefactor_over_the_top_at_300_°C_per_s": "9.6e+12", "log10_rate_constant_per_s": {"rev-vdW-DF2": [10.3, 10.9, 11.3], "r²SCAN+rVV10": [12.6, 12.8, 12.9], "optB88-vdW": [11.1, 11.5, 11.8], "RPBE": [10.2, 10.8, 11.2], "range": [2.4, 2.0, 1.7], "range_without_RPBE": [2.3, 1.9, 1.6]}}, "backward": {"rev-vdW-DF2_zero_point_change_to_the_top_eV": -0.03, "rev-vdW-DF2_prefactor_over_the_top_at_300_°C_per_s": "1.1e+13", "log10_rate_constant_per_s": {"rev-vdW-DF2": [-5.8, -2.5, -0.1], "r²SCAN+rVV10": [-7.9, -4.2, -1.6], "optB88-vdW": [-6.3, -2.9, -0.5], "RPBE": [-7.0, -3.5, -1.0], "range": [2.1, 1.7, 1.5], "range_without_RPBE": [2.1, 1.7, 1.5]}}, "from_the_gas": {"about": "Of an ideal gas that is trapped at every collision, and then either leaves or takes this step, on 15 sites a nm².", "collisions_per_site_and_s_at_10_Pa": [8300.0, 7500.0, 6900.0], "log10_chance_per_collision": {"rev-vdW-DF2": [-0.4, -0.4, -0.5], "r²SCAN+rVV10": [0.0, 0.0, 0.0], "optB88-vdW": [0.0, 0.0, -0.1], "RPBE": [-6.5, -5.5, -4.8], "range": [6.5, 5.5, 4.8], "range_without_RPBE": [0.4, 0.4, 0.5]}}}, "in_rev-vdW-DF2": {"apart": {"CH3Br*": "Br to 1 Ti", "Br*": "Br to 1 Ti", "CH3*": "C to 1 Ti"}, "along_the_path": {"before": {"eV_against_the_top_on_the_structures_mesh": -0.36, "parting_C1–Br5_Å": 1.97, "bonded": "Br to 1 Ti"}, "top": {"eV_against_the_top_on_the_structures_mesh": 0.0, "parting_C1–Br5_Å": 2.53, "bonded": "Br to 1 Ti"}, "after": {"eV_against_the_top_on_the_structures_mesh": -1.59, "parting_C1–Br5_Å": 3.63, "bonded": "C to 1 Ti; Br to 1 Ti"}}, "at_the_top": {"bonds_to_the_slab_Å": {"Br5–Ti(s)": [2.63]}, "own_bonds_Å": {"C1–H2": 1.09, "C1–H3": 1.09, "C1–H4": 1.09}, "bader_charge_e": -0.51, "bader_charges_e": {"C1": -0.12, "H2": 0.05, "H3": 0.02, "H4": 0.02, "Br5": -0.48}, "work_function_eV": {"clean": 3.17, "with_it": 3.82}, "d_band_centre_of_the_bonded_atoms_when_clean_eV": 0.79, "moment_of_the_cell_μB": 0.74, "largest_move_of_a_slab_atom_Å": 0.14, "wavenumbers_cm-1": "182i 45 49 75 92 124 127 385 486 734 1372 1382 2995 3153 3164", "structure_Å": "C1 0.00 0.00 2.91; H2 0.13 -0.07 3.99; H3 -0.37 -0.89 2.40; H4 0.67 0.68 2.39; Br5 -2.09 1.40 2.62; Ti(s) -2.08 1.39 -0.02"}}, "notes": ["In RPBE the reactant lies above the free molecule at this structure, so that method's rates here mean little.", "No barrier was sought between the gas and its adsorbed state."], "run_times": ["a search for a fragment's poses with the learned potential PET-MAD (101 atoms): 108 s on 16 vCPUs (AMD EPYC).", "a search for a step's saddles with the learned potential PET-MAD (101 atoms): 936 s on 16 vCPUs (AMD EPYC).", "rev-vdW-DF2 search for a saddle and its ends in our DFT code, with the learned potential PET-MAD choosing the steps, 3 runs (101 atoms): 505 to 1,032 s each on 16 vCPUs (AMD EPYC).", "rev-vdW-DF2 relaxation of a slab in our DFT code (96 atoms): 72 s on 16 vCPUs (Intel Xeon).", "rev-vdW-DF2 single point on a slab in our DFT code, with a search for lower electronic states, 3 runs (96 to 101 atoms): 53 to 900 s each on 16 vCPUs (AMD EPYC, Intel Xeon).", "r²SCAN+rVV10 single point on a slab in our DFT code, with a search for lower electronic states (96 atoms): 141 s on 16 vCPUs (AMD EPYC).", "optB88-vdW single point on a slab in our DFT code, with a search for lower electronic states (96 atoms): 53 s on 16 vCPUs (AMD EPYC).", "RPBE single point on a slab in our DFT code, with a search for lower electronic states (96 atoms): 125 s on 16 vCPUs (Intel Xeon).", "searches for saddles and their ends with a learned potential, and not DFT (101 atoms): 74 s on one shared H100.", "r²SCAN+rVV10 single point on a slab in our DFT code, with a search for lower electronic states, 2 runs (101 atoms): 247 to 647 s each on 32 vCPUs (Intel Xeon).", "optB88-vdW single point on a slab in our DFT code, with a search for lower electronic states, 2 runs (101 atoms): 171 to 215 s each on 32 vCPUs (AMD EPYC, Intel Xeon).", "RPBE single point on a slab in our DFT code, with a search for lower electronic states, 2 runs (101 atoms): 153 to 159 s each on 32 vCPUs (AMD EPYC).", "rev-vdW-DF2 force constants of an adsorbate by finite differences in our DFT code, 2 runs (101 atoms): 422 to 2,453 s each on 16 vCPUs (AMD EPYC, Intel Xeon).", "rev-vdW-DF2 single point on a slab in our DFT code, with a search for lower electronic states (101 atoms): 241 s on 32 vCPUs (AMD EPYC)."]}